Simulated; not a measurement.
{"formula": "YPdF5", "space_group": "P-1", "property": "elastic stiffness", "method": {"name": "r²SCAN, from the stresses under strains of about 1% with the atoms relaxed, at 0 K", "program": "dft", "known_error": "In our tests of r²SCAN on semiconductors and insulators without moments, the bulk modulus was typically 6% from the measured one (167 crystals), and the shear modulus 4%, mostly too high (57)."}, "notes": ["The constants are the independent ones, in Voigt's notation, with x along a and y in the plane of a and b.", "The first three moduli are a polycrystal's, as Hill's means of Reuss's and Voigt's bounds, and they give the sound speeds and the Debye temperature. The hydrostatic bulk modulus is a single crystal's, in the limit of zero pressure. The minimum conductivity is Cahill's estimate of what vibrations alone would carry in the same solid fully disordered, at high temperature, and isn't the crystal's.", "An elastically stable crystal can still have unstable vibrations.", "The remaining notes are on the crystal's structure and ground state.", "In our tests on compounds of Rh, Ir, Pd, Pt or Au with oxygen or a halogen, the gap in r²SCAN was typically 30 to 50% narrower than HSE06's, which may itself be too wide."], "caution": "Some of these results are doubtful; see the notes after them.", "values": {"bulk_modulus_GPa": 26.0, "shear_modulus_GPa": 17.9, "young_modulus_GPa": 43.7, "poisson_ratio": 0.22, "elastically_stable": true, "elastic_constants_GPa": {"C11": 159, "C12": 1.1, "C13": 7.5, "C22": 26.8, "C23": 17.1, "C33": 62.3, "C44": 28.8, "C55": 20.3, "C66": 6.9, "C14": 6.5, "C15": -5.4, "C16": -0.4, "C24": -4.0, "C25": -0.3, "C26": -4.7, "C34": 3.1, "C35": -11.8, "C36": -4.4, "C45": -17.7, "C46": 0.6, "C56": 1.4}, "density_g_per_cm3": 4.19, "hydrostatic_bulk_modulus_GPa": 18.8, "bulk_modulus_bounds_GPa": [18.8, 33.3], "shear_modulus_bounds_GPa": [9.8, 26.0], "universal_anisotropy_index": 9.1, "bulk_over_shear_modulus": 1.45, "young_moduli_along_x_y_z_GPa": [157, 19.5, 43.0], "linear_compressibilities_along_x_y_z_per_TPa": [5.69, 38.0, 9.42], "longitudinal_sound_speed_km_per_s": 3.45, "transverse_sound_speed_km_per_s": 2.07, "mean_sound_speed_km_per_s": 2.29, "debye_temperature_K": 268, "minimum_lattice_thermal_conductivity_W_per_m_K": 0.65}, "structure": {"cell": {"a": 4.328, "b": 5.087, "c": 5.772, "alpha": 91.44, "beta": 99.2, "gamma": 112.87}, "sites": [["Y", "1a", 0, 0, 0], ["Pd", "1g", 0, 0.5, 0.5], ["F", "1d", 0.5, 0, 0], ["F", "2i", 0.1351, 0.3835, 0.8107], ["F", "2i", 0.1772, 0.252, 0.3438]], "relaxed_in": "r²SCAN", "starting_structure": "a calculated one from the Alexandria database"}, "ground_state": {"method": "r²SCAN", "program": "dft", "energy_above_hull_meV_per_atom": 117, "magnetic_order": "none"}, "notes_on_the_results": {"notes": ["The crystal is so anisotropic that its polycrystal's moduli are only a rough guide."]}, "run_times": {"this_property": ["r²SCAN relaxation in a fixed cell for the elastic constants, 13 runs (7 atoms, 168 k-points): from 6 s (1 step) to 13 s (4 steps) on 16 vCPUs (AMD EPYC), summing to 2.1 min."]}}